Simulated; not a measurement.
{"formula": "Ta2O5", "space_group": "Cmcm", "property": "band gap under pressure", "method": {"name": "r²SCAN, from cells of slightly less and more volume with the shape and atoms relaxed, at 0 K", "program": "dft", "known_error": "In our tests of r²SCAN on nine mostly stiff crystals without moments, the gap's dE/d ln V was on average 1.0 eV from the measured one and its dE/dP 7 meV per GPa, though a soft crystal's error per GPa can be many times that."}, "notes": ["The slopes leave out spin–orbit coupling, which can change them.", "The remaining notes are on the crystal's structure and ground state.", "In a wide-gap oxide of Ti, V, Nb, Ta, Mo or W, the gap in r²SCAN is typically 0 to 15% below the measured edge of absorption, by our tests."], "caution": "The crystal's structure or ground state is in some doubt; see the notes after the results.", "structure": {"cell": {"a": 3.805, "b": 10.021, "c": 10.308}, "sites": [["Ta", "8f", 0, 0.1319, 0.0731], ["O", "4c", 0, 0.1904, 0.25], ["O", "8f", 0, 0.0465, 0.6108], ["O", "8f", 0, 0.3206, 0.5438]], "relaxed_in": "r²SCAN", "starting_structure": "a calculated one from the Alexandria database"}, "values": {"gap_slope_with_pressure_meV_per_GPa": 15.8, "gap_slope_with_log_volume_eV": -1.77, "least_direct_gap_slope_with_log_volume_eV": -2.3, "hydrostatic_bulk_modulus_GPa": 112}, "ground_state": {"method": "r²SCAN", "program": "dft", "energy_above_hull_meV_per_atom": 79, "band_gap_eV": 3.64, "band_gap_with_spin_orbit_eV": 3.63, "magnetic_order": "none"}, "notes_on_the_results": {"notes": ["With 2% less and more volume (steps of 0.02 in ln V), and the shape and atoms relaxed, the pressure changes by +2.28 and −2.19 GPa, which is a bulk modulus of 112 GPa. Each 1% of volume changes a by 0.04%, b by 0.51% and c by 0.45%.", "The r²SCAN gap changes by +35 meV when squeezed and by −35 meV when stretched, so dE/d ln V is −1.77 eV and dE/dP is 15.8 meV per GPa.", "The least direct gap changes by +45 meV when squeezed and by −47 meV when stretched, so its dE/d ln V is −2.30 eV and its dE/dP is 20.6 meV per GPa.", "The remaining notes are on the crystal's structure and ground state.", "The crystal lies 79 meV per atom above another structure of this formula, one built by analogy with a form of Nb₂O₅, in space group C2/c.", "Another structure of this formula, one from the Materials Project in space group C2/m, lies 65 meV per atom below the crystal."]}, "run_times": {"this_property": ["r²SCAN relaxation in a fixed cell, 6 runs (14 atoms, 192 k-points): from 8 s (1 step) to 15 s (6 steps) on 16 vCPUs (AMD EPYC), summing to 70 s.", "r²SCAN single point with band energies, 3 runs (14 atoms, 48 k-points, bands at 28 k-points): 12 s each on 4 vCPUs (AMD EPYC), summing to 36 s.", "Together these used 21 vCPU-minutes."]}}